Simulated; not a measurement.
{"formula": "Sr2CuGaO3S", "space_group": "P4/nmm", "property": "point defect", "of": {"defect": "O on S's site"}, "method": {"name": "HSE06 supercell at one k-point, with the atoms held where r²SCAN left them after a search in PBEsol, and corrected for its size", "program": "VASP 6.6.1, with our DFT code for the band gap and the permittivities, and pydefect 0.10.1 for the correction"}, "notes": ["Charges from +2 to −2 were calculated, in a supercell of 128 atoms whose images lie 10.9 Å apart. There, at one mean-value k-point, away from Γ, VASP relaxed 17 defect structures with PBEsol, and then, with r²SCAN, the best at each charge that the defect held. A relaxation stops, often at its first step in the second functional, once it is predicted to gain under 4 meV more in the first or 8 meV in the second, and that gain is counted. One that runs out of steps may have up to 50 meV left. The size correction (after Kumagai and Oba) uses a static permittivity of 13.2 to 16.0 by axis.", "An electron that might trap itself beside it wasn't sought. Only the nearest neighbours are listed, so longer bonds may be left out.", "The remaining notes are on the crystal's structure and ground state.", "r²SCAN puts Cu's and Ag's filled d levels too high, so such a compound's gap is typically 0.8 to 1.5 eV too narrow, and can close."], "values": {"host_band_gap_eV": 2.06, "stable_charges": [0, -2], "further_charges_may_be_stable": true, "transition_levels": [{"charges": "0/-2", "above_valence_band_eV": 1.45, "below_conduction_band_eV": 0.61}]}, "structure": {"origin_choice": 2, "cell": {"a": 3.858, "c": 15.749}, "sites": [["Sr", "2c", 0.25, 0.25, 0.1843], ["Sr", "2c", 0.25, 0.25, 0.4133], ["Cu", "2a", 0.75, 0.25, 0], ["Ga", "2c", 0.25, 0.25, 0.6884], ["O", "2c", 0.25, 0.25, 0.5693], ["O", "4f", 0.75, 0.25, 0.2884], ["S", "2c", 0.25, 0.25, 0.9099]], "relaxed_in": "r²SCAN", "starting_structure": "a calculated one from the Materials Project"}, "ground_state": {"method": "r²SCAN", "program": "our DFT code", "energy_above_hull_meV_per_atom": 15, "magnetic_order": "none"}, "notes_on_the_results": {"notes": ["VASP then ran HSE06 on three of the defect's structures and on the perfect cell, with the atoms held. Those are the states that were stable in r²SCAN or might become so, and the hybrid hasn't tested any other charge. The valence-band top is the perfect cell's highest level, moved by r²SCAN's step from its k-point to the true top, and the gap of 2.1 eV is HSE06's by our DFT code.", "As the Fermi level rises through the gap, the defect's charge goes from 0 to −2. (0/−2) lies 1.45 eV above the valence-band top and 0.61 eV below the conduction-band bottom. It takes more than one electron at once, but there the charge −1 lies 0.05 eV higher, so near that a negative U isn't shown. No positive state was found to be stable in the gap.", "Counting from the valence-band top, the study from r²SCAN's energies, in the same gap, has (0/−2) at 1.48 eV.", "At a charge of 0, it has 3 Cu at 2.00 to 2.87 Å and 4 Sr at 2.80 to 2.92 Å, where S had 4 Cu at 2.39 Å and 4 Sr at 3.11 Å (of which 1 Cu is now 2.97 Å away), and lies 0.4 Å off the site, and 2 Cu atoms have moved 0.6 to 0.7 Å towards the defect's site. At a charge of −2, it has 1 Ga at 1.90 Å and 4 Sr at 2.56 Å, where S had 4 Cu at 2.39 Å and 4 Sr at 3.11 Å (of which 4 Cu are now 3.30 to 3.52 Å away), and lies 1.5 Å off the site."], "on_the_method": {"known_error": "This sort of defect wasn't checked systematically, but donors' levels deeper than 0.1 eV were 0.3 eV from measured ones on average, and anion vacancies' 0.5 eV."}}, "run_times": {"this_property": ["Our DFT code, r²SCAN single point (16 atoms, 36 k-points): 10 s on 4 vCPUs (AMD EPYC).", "Our DFT code, HSE06 single point (16 atoms, 98 k-points): 77 s on 16 vCPUs (AMD EPYC).", "Our DFT code, r²SCAN single point with band energies (16 atoms, 98 k-points, bands at 4 k-points): 14 s on 4 vCPUs (AMD EPYC).", "Our DFT code, r²SCAN DFPT Γ-point phonons, permittivity and Born charges with their ground state (16 atoms, 98 k-points, further k-points of its own for the field's response): 64 s on 16 vCPUs (AMD EPYC).", "pydefect, finite-size charge corrections, 17 runs: 2 to 4 s each on 4 vCPUs, summing to 45 s.", "Its runs, timed or not, include those on the perfect crystal, and the semilocal search for the defect's structures."]}}